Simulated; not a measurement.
{"property": "core-level binding energies and their shifts (XPS)", "surface": "bare Cu(111)", "species": "What this step leaves on the surface.", "step": "Dissociative adsorption, on bare Cu(111): TaCl₅ dissociates at its bond to Cl", "equation": "TaCl₅ → TaCl₄* + Cl*", "notation": "A star marks what is bound to the surface.", "molecules": ["TaCl₅, tantalum pentachloride"], "structure_from": "r²SCAN+rVV10 in our DFT code relaxed it, after a search with a learned potential. In that functional the step's energy is -2.04 eV, where a negative one is downhill. That doesn't show that the step occurs, and the product may have lower forms.", "series": ["Core levels after a step on several surfaces: TaCl₅ dissociates at its bond to Cl, changing the surface", "Core levels after a step on bare Cu(111): MCl₅ dissociates at its bond to Cl, changing the central atom M", "Core levels after a step on bare Cu(111): TaL₅ dissociates at its bond to L, changing the ligand L"], "slab": "The slab was cut from the bulk crystal, with 4 atomic layers. The lowest 2 are held at the bulk's places. Here its cell has 64 Cu, Ta and 5 Cl in all, on 0.88 nm², which makes 1.14 of the added species per nm².", "definition": "A binding energy is the energy that takes one electron out of that atom's core shell, with the other electrons relaxed and the nuclei held, as in the main line of an X-ray photoelectron spectrum (XPS). It counts from the Fermi level. For a shift from a gas, the clean face's work function is added. A shift is this line less the other, so that a positive one is a higher binding energy. Its initial-state part is the change in the depth of the shell's Kohn–Sham level without a hole, and its final-state part is the rest, which is negative where the hole is better screened. Satellites, multiplets and vibrations are left out.", "method": "Plane-wave PAW DFT in VASP 6.6.1, in r²SCAN, RPBE and PBEsol, all on that one structure, with a cutoff of 450 eV, real-space projectors, Gaussian smearing of 0.15 eV, a shifted 4×4 mesh, and the Coulomb kernel cut off across the vacuum. The PAW files are Cu, Ta_pv and Cl_GW. Each energy is the difference of two self-consistent total energies, with and without the hole (ΔSCF). The hole is spherical and has no spin, and the rest of the core is frozen. The runs have no spin. The electron goes to the Fermi level. Our own classical correction, for a charge and its mirror image with the calculated dipole, takes out the repulsion of the hole's periodic images. Charges are Bader's, from critic2, and count the hole's own. They're only a rough guide to a shift, since a hole makes its atom's basin swell, and the border between two atoms of one element moves easily. So a species' gain of Bader electrons overstates what the hole draws from the slab, most of all where its atom is bonded to the surface. A bond here is a distance within about 0.4 Å of the sum of two covalent radii.", "scale": "The calculation gives only differences, so each functional is made to match one measured line of each element, which no shift depends on: Ta 4f7/2 at 21.6 eV from the Fermi level in tantalum (as given by the X-Ray Data Booklet); Cl 2p3/2 at 207.39 eV in HCl gas (as given by Beach, 1985); Cu 2p3/2 at 932.7 eV from the Fermi level in copper (as given by the X-Ray Data Booklet).", "known_errors": "Our lab check was on faces of metals, clean and with atoms or small molecules. r²SCAN missed 19 measured shifts of the substrate's own top atoms by 0.07 eV on average, or 20% of their mean size (RPBE by 0.06 eV and PBEsol by 0.06 eV), and by 0.1 at most, and had the right sign in 15 of the 15 of 0.2 eV or more. It missed 34 binding energies by 0.20 eV on average, or 0.05% (RPBE by 0.26 eV and PBEsol by 0.27 eV), and by 0.7 at most. In a change of those from one species or surface to another it missed by 0.29 eV, or 23% of the changes' mean size. That met our own marks. It had no case like this one, with such a species on this sort of substrate, so these values' errors may be larger. A transition metal's own line in a compound is less sure: r²SCAN missed 6 measured shifts of Ti, Cr, Fe and Co between gases by 0.45 eV on average, or 18% (HSE06 by 0.30 eV). The scale of Ta is set in a metallic crystal, and carries over to other materials less well. On such scales r²SCAN's binding energies of gases were off from measurements by -0.1 to +0.1 eV for Sn, -1.2 to -0.3 eV for Ti, -1.1 to -0.3 eV for Cr, +0.3 to +0.4 eV for Fe and +0.2 to +0.9 eV for Co (at most 0.3%), and no other element was tested. A distance between such a line and another element's has that error too, and shifts between like compounds should be surer. On the molecules by which we chose the PAW files, r²SCAN's shifts differed on average from those of all-electron PySCF, whose whole core relaxes, by 0.19 eV for Ta (6%; 3 molecules; 0.07 eV in the final-state part alone), 0.09 eV for Cl (3%; 7 molecules; 0.03 eV in the final-state part alone) and 0.09 eV for Cu (16%; 3 molecules; 0.10 eV in the final-state part alone). In tests on Al, Cu or Ru, a line moved by 0.02 eV on average and 0.07 at most with the holes twice as far apart, at the same coverage (6 holes, in PBEsol); by 0.01 eV on average and 0.02 at most with a finer k-mesh (6 holes, in PBEsol); by 0.04 eV on average and 0.14 at most with a cutoff of 600 eV and exact projectors (6 holes, in r²SCAN). At the top of a tall species the holes' distance moved one by 0.11 eV. No thicker slab of a metal was tested. No shift of a surface species from a free molecule was checked against measurements, and such a one also has the error of the face's vacuum level. The lines are for this coverage, and include the field of the species in the other cells. In three PBEsol tests outside metals, a quarter of the coverage moved a line by 0.14 to 0.37 eV, or 14 to 27% of the species' change to the vacuum level. A line also depends on its structure: bonds 0.02 Å shorter moved one molecule's Hf 4f by 0.22 eV.", "substrate": {"about": "Its own lines are of a hole in a supercell of 64 atoms of the bulk crystal, at the slab's calculated lattice. The scales' crystals have lattices of their own, so even a pure metal's line can differ a little from the one that sets its scale.", "binding_energy_eV": {"Cu 2p3/2": {"r²SCAN": 932.8, "RPBE": 932.81, "PBEsol": 932.81}}, "clean_face's_work_function_eV": {"r²SCAN": 4.85, "RPBE": 4.61, "PBEsol": 4.92}, "work_function_with_the_species_in_r²SCAN_eV": 5.04}, "lines": [{"line": "Ta 4f7/2", "atom": "Ta1", "which_is": "Ta in Cl4Ta, bonded to 4 Cl, and to 4 Cu of the surface", "atoms_like_it_with_itself": 1, "bond_lengths_ang": {"Cl": [2.29, 2.38, 2.39, 2.41], "surface Cu": [2.41, 2.86, 3.05, 3.1]}, "height_over_the_clean_face's_outermost_heavy_atom_ang": 2.2, "binding_energy_eV": {"r²SCAN": 24.39, "RPBE": 24.16, "PBEsol": 24.12}, "shifts": [{"from": "free TaCl5's Ta bonded to 5 Cl", "eV": {"r²SCAN": -4.6, "RPBE": -4.53, "PBEsol": -4.21}, "initial-state_part_in_r²SCAN_eV": -1.34, "final-state_part_in_r²SCAN_eV": -3.26}], "in_r²SCAN": {"bader_charge_without_and_with_the_hole_e": [1.94, 1.41], "species'_gain_of_bader_electrons_with_the_hole": 1.29, "correction_for_the_hole's_images_already_included_eV": 0.0}}, {"line": "Cl 2p3/2", "atom": "Cl2", "which_is": "Cl, bonded to 3 Cu of the surface", "atoms_like_it_with_itself": 1, "bond_lengths_ang": {"surface Cu": [2.33, 2.33, 2.41]}, "height_over_the_clean_face's_outermost_heavy_atom_ang": 1.9, "binding_energy_eV": {"r²SCAN": 198.29, "RPBE": 198.35, "PBEsol": 198.37}, "shifts": [{"from": "free TaCl5's Cl bonded to Ta (the mean of 5 such atoms, at 205.97 eV in r²SCAN, which lie from 205.54 to 206.26)", "eV": {"r²SCAN": -2.83, "RPBE": -2.9, "PBEsol": -2.67}, "initial-state_part_in_r²SCAN_eV": -0.22, "final-state_part_in_r²SCAN_eV": -2.61}], "in_r²SCAN": {"bader_charge_without_and_with_the_hole_e": [-0.53, -0.02], "species'_gain_of_bader_electrons_with_the_hole": 0.61, "correction_for_the_hole's_images_already_included_eV": -0.01}}, {"line": "Cl 2p3/2", "atom": "Cl3", "which_is": "Cl in Cl4Ta, bonded to Ta, and to Cu of the surface", "atoms_like_it_with_itself": 3, "bond_lengths_ang": {"Ta": [2.39], "surface Cu": [2.47]}, "height_over_the_clean_face's_outermost_heavy_atom_ang": 2.5, "binding_energy_eV": {"r²SCAN": 198.64, "RPBE": 198.68, "PBEsol": 198.69}, "shifts": [{"from": "free TaCl5's Cl bonded to Ta (the mean of 5 such atoms, at 205.97 eV in r²SCAN, which lie from 205.54 to 206.26)", "eV": {"r²SCAN": -2.47, "RPBE": -2.57, "PBEsol": -2.35}, "initial-state_part_in_r²SCAN_eV": -0.05, "final-state_part_in_r²SCAN_eV": -2.42}], "in_r²SCAN": {"bader_charge_without_and_with_the_hole_e": [-0.56, -0.02], "species'_gain_of_bader_electrons_with_the_hole": 0.73, "range_of_the_like_atoms'_initial-state_shifts_from_this_one_eV": [-0.02, 0.03], "correction_for_the_hole's_images_already_included_eV": -0.02}}, {"line": "Cl 2p3/2", "atom": "Cl4", "which_is": "Cl in Cl4Ta, bonded to Ta", "atoms_like_it_with_itself": 1, "bond_lengths_ang": {"Ta": [2.29]}, "height_over_the_clean_face's_outermost_heavy_atom_ang": 3.3, "binding_energy_eV": {"r²SCAN": 198.66, "RPBE": 198.7, "PBEsol": 198.69}, "shifts": [{"from": "free TaCl5's Cl bonded to Ta (the mean of 5 such atoms, at 205.97 eV in r²SCAN, which lie from 205.54 to 206.26)", "eV": {"r²SCAN": -2.45, "RPBE": -2.55, "PBEsol": -2.35}, "initial-state_part_in_r²SCAN_eV": -0.31, "final-state_part_in_r²SCAN_eV": -2.14}], "in_r²SCAN": {"bader_charge_without_and_with_the_hole_e": [-0.53, 0.03], "species'_gain_of_bader_electrons_with_the_hole": 0.81, "correction_for_the_hole's_images_already_included_eV": -0.04}}, {"line": "Cu 2p3/2", "atom": "Cu5", "which_is": "surface Cu bonded to 9 Cu, and to Cl and Ta of the species", "atoms_like_it_with_itself": 3, "bond_lengths_ang": {"Cu": "2.50 to 2.58", "species Cl": [2.47], "species Ta": [3.05]}, "height_over_the_clean_face's_outermost_heavy_atom_ang": 0.1, "binding_energy_eV": {"r²SCAN": 932.64, "RPBE": 932.64, "PBEsol": 932.64}, "shifts": [{"from": "the substrate's own line", "eV": {"r²SCAN": -0.16, "RPBE": -0.17, "PBEsol": -0.17}, "initial-state_part_in_r²SCAN_eV": -0.19, "final-state_part_in_r²SCAN_eV": 0.03}], "in_r²SCAN": {"bader_charge_without_and_with_the_hole_e": [0.1, 0.6], "range_of_the_like_atoms'_initial-state_shifts_from_this_one_eV": [-0.02, 0.2], "correction_for_the_hole's_images_already_included_eV": 0.0}}, {"line": "Cu 2p3/2", "atom": "Cu6", "which_is": "surface Cu bonded to 9 Cu, and to Cl of the species", "atoms_like_it_with_itself": 3, "bond_lengths_ang": {"Cu": "2.46 to 2.61", "species Cl": [2.33]}, "height_over_the_clean_face's_outermost_heavy_atom_ang": 0.0, "binding_energy_eV": {"r²SCAN": 932.61, "RPBE": 932.61, "PBEsol": 932.61}, "shifts": [{"from": "the substrate's own line", "eV": {"r²SCAN": -0.19, "RPBE": -0.2, "PBEsol": -0.2}, "initial-state_part_in_r²SCAN_eV": -0.3, "final-state_part_in_r²SCAN_eV": 0.11}], "in_r²SCAN": {"bader_charge_without_and_with_the_hole_e": [0.14, 0.64], "range_of_the_like_atoms'_initial-state_shifts_from_this_one_eV": [-0.13, 0.01], "correction_for_the_hole's_images_already_included_eV": 0.0}}, {"line": "Cu 2p3/2", "atom": "Cu7", "which_is": "surface Cu bonded to 9 Cu, and to Ta of the species", "atoms_like_it_with_itself": 1, "bond_lengths_ang": {"Cu": "2.43 to 2.57", "species Ta": [2.41]}, "height_over_the_clean_face's_outermost_heavy_atom_ang": -0.1, "binding_energy_eV": {"r²SCAN": 933.22, "RPBE": 933.22, "PBEsol": 933.22}, "shifts": [{"from": "the substrate's own line", "eV": {"r²SCAN": 0.42, "RPBE": 0.41, "PBEsol": 0.41}, "initial-state_part_in_r²SCAN_eV": 0.85, "final-state_part_in_r²SCAN_eV": -0.43}], "in_r²SCAN": {"bader_charge_without_and_with_the_hole_e": [-0.3, 0.18], "correction_for_the_hole's_images_already_included_eV": 0.0}}], "agreement_of_the_functionals": {"shifts_whose_sign_they_agree_on": 7, "shifts_whose_sign_they_disagree_on": 0, "their_mean_span": "0.15 eV, or 8% of the shifts' mean size"}, "clean_face's_top_atoms'_binding_energies_in_r²SCAN_eV": ["Cu bonded to 9 Cu, 0.0 Å deep: 932.48", "Cu bonded to 12 Cu, 2.0 Å deep: 932.77"], "structure": {"about": "In Å, with z along the outward normal. The atoms with lines are numbered, and the rest of the species and the slab's nearest atoms follow.", "cell_ang": [[10.07, 0.0, 0.0], [-5.035, 8.721, 0.0], [0.0, 0.0, 20.0]], "atoms": ["Ta1 0.00 0.00 0.00", "Cl2 -0.96 4.36 -0.34", "Cl3 1.94 -1.35 0.34", "Cl4 1.01 1.71 1.13", "Cu5 1.58 -1.55 -2.10", "Cu6 -2.25 4.98 -2.18", "Cu7 0.32 0.61 -2.31", "Cl -1.16 -2.10 0.22", "Cl -2.15 0.94 0.40", "Cu 0.35 4.99 -2.16", "Cu -0.94 2.76 -2.15", "Cu -0.97 1.35 -4.24", "Cu 0.31 -0.88 -4.24", "Cu 1.57 1.33 -4.28", "Cu -0.96 -1.61 -2.17", "Cu -3.46 5.70 -4.19", "Cu -4.74 4.94 -2.23", "Cu 1.59 2.75 -2.20", "Cu -2.21 0.62 -2.08", "Cu 2.83 0.63 -2.21", "Cu -2.20 3.51 -4.23", "Cu -0.95 5.68 -4.23", "Cu -3.51 2.78 -2.24", "Cu 4.11 -1.54 -2.24", "Cu 2.81 -0.85 -4.23", "Cu 2.82 4.93 -2.24", "Cu 1.56 7.16 -2.24", "Cu 2.85 7.89 -4.21", "Cu 0.30 3.51 -4.22", "Cu -4.73 3.51 -4.26"]}, "run_times": ["the ground state of a slab in VASP, in PBEsol and then RPBE and then r²SCAN (70 atoms): 1,948 s on 16 vCPUs (AMD EPYC).", "a core hole of a slab in VASP, in PBEsol and then RPBE and then r²SCAN, 7 runs (70 atoms): 1,610 to 3,296 s each on 16 vCPUs (AMD EPYC, Intel Xeon)."]}